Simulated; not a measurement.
{"material": "GaN with Zr on 12.5% of the cation sites and compensating vacancies on 4.17% of the cation sites, stress-free", "wanted": "its permittivity, stiffness and piezoelectric constants", "series": ["Wurtzites with 6 Zr on cation sites and 2 cation vacancies, in a cell of 48 formula units, stress-free: the host changes", "GaN with 6 X on cation sites and 2 cation vacancies, in a cell of 48 formula units, stress-free: the element X changes", "GaN with 3n Zr on cation sites and n cation vacancies, in a cell of 48 formula units, stress-free: the number n changes"], "method": "Plane-wave PAW DFT in our DFT code, at 0 K, in a neutral periodic cell of 48 formula units, Ga40Zr6N48, with a smooth cutoff centred at 570 eV (510 in HSE06). Structures were searched with the learned potential PET-MAD, and relaxed on the forces of r²SCAN+rVV10. The cations are in one fixed quasi-random arrangement. Vacancies and guest anions are on the lowest sites that a search of the stress-free phase found. The cell's a and c are relaxed, and it keeps its hexagonal shape. Values in r²SCAN, PBEsol, LDA and HSE06 are each relaxed again in that functional, on its own lattice. Gaps are between the last filled and the first empty level on four k-points that include Γ, after a search for lower electronic states. Optical permittivities and Born charges are by perturbation theory, on k-points that our DFT code refines. The ions' harmonic response, the stiffness and the Berry phases are by finite differences on a shifted 2×2×2 k-mesh, and in HSE06 on those four points.", "definitions": "Permittivities are relative and at fixed strain, stiffnesses are at fixed field, and piezoelectric constants are the proper ones. All are those of one domain, with no part from moving walls, hopping defects or a change of phase. Axis 3 is c, from a cation to the anion that it bonds along c, and the tensors are averaged about it. d33f = e33/C33 and e31f = e31 − e33·C13/C33 are a clamped film's, kt² = e33²/(e33² + ε₀·ε33·C33), and the sound speed is the longitudinal one at open circuit. The effective polar frequency is that at which one vibration with all the Born charges' strength would give the ions' part of the permittivity. The shifts are means along axis 3, for a field or a strain along it, and linearity is tested only there. Coordinations are Hoppe's effective ones.", "known_errors": ["Mean errors of r²SCAN+rVV10 against measurements at room temperature, with marks that were set beforehand: undoped wurtzites' stiffness, 5% on 15 values (mark 10%); undoped wurtzites' piezoelectric constants, 17% on 6 values (mark 20%); undoped wurtzites' static permittivity, 8% on 5 values (mark 15%); d33 in wurtzite alloys other than AlScN, 57% on 4 values (mark 30%), which misses; their gain in d33, 37% on 6 changes with doping (mark 50%); wurtzites' optical permittivity, 12% on 11 values (mark 10%) and 37% on 5 changes with doping (mark 50%), which misses.", "For GaN alone, the sizes were off by these amounts: static permittivity +0 to +1% (2 values); stiffness −2 to +5% (5 values); optical permittivity +1% (1 value).", "Most alloys' measured values are films' or resonators', and laboratories differ by up to about half, so that error may not all be the method's. Strained films, GaN's piezoelectric constants and hosts other than AlN, GaN and ZnO weren't checked against measurements.", "Against denser k-meshes, in three alloys, the semilocal permittivities, stiffnesses and e33 moved by 0.2% at most, and the shears' e by under 2%.", "In 8 polar cells VASP, along our DFT code's patterns of shifts, differed on average by 12.6% in the ions' part of ε33, 1.2% in e33 and 0.3% in C33.", "In 12 nitride alloys, the standard deviation between two or three quasi-random arrangements was 0 to 8% in e33, 1 to 12% in d33f and 0 to 5% in ε33."], "phases": {"wurtzite": {"static_permittivity_33": {"r²SCAN+rVV10": 14.72, "r²SCAN": 14.93, "PBEsol": 15.73, "LDA": 15.18, "HSE06": 14.62}, "static_permittivity_11": {"r²SCAN+rVV10": 10.45, "r²SCAN": 10.51, "PBEsol": 11.05, "LDA": 10.71, "HSE06": 10.12}, "optical_permittivity_33": {"r²SCAN+rVV10": 5.84, "r²SCAN": 5.82, "PBEsol": 6.38, "LDA": 6.22, "HSE06": 5.46}, "optical_permittivity_11": {"r²SCAN+rVV10": 5.71, "r²SCAN": 5.69, "PBEsol": 6.21, "LDA": 6.07, "HSE06": 5.35}, "e33_C_per_m2": {"r²SCAN+rVV10": 1.56, "r²SCAN": 1.42, "PBEsol": 1.52, "LDA": 1.73, "HSE06": 1.43}, "e31_C_per_m2": {"r²SCAN+rVV10": -0.41, "r²SCAN": -0.36, "PBEsol": -0.4, "LDA": -0.45, "HSE06": -0.36}, "e15_C_per_m2": {"r²SCAN+rVV10": -0.26, "r²SCAN": -0.24, "PBEsol": -0.25, "LDA": -0.28, "HSE06": -0.24}, "d33_pm_per_V": {"r²SCAN+rVV10": 7.5, "r²SCAN": 6.7, "PBEsol": 7.8, "LDA": 8.7, "HSE06": 6.7}, "d31_pm_per_V": {"r²SCAN+rVV10": -2.7, "r²SCAN": -2.4, "PBEsol": -2.8, "LDA": -3.1, "HSE06": -2.4}, "d15_pm_per_V": {"r²SCAN+rVV10": -3.2, "r²SCAN": -2.9, "PBEsol": -3.3, "LDA": -3.4, "HSE06": -2.8}, "d33f_pm_per_V": {"r²SCAN+rVV10": 5.54, "r²SCAN": 5.0, "PBEsol": 5.75, "LDA": 6.31, "HSE06": 5.05}, "e31f_C_per_m2": {"r²SCAN+rVV10": -0.98, "r²SCAN": -0.86, "PBEsol": -0.96, "LDA": -1.11, "HSE06": -0.86}, "thickness_coupling_kt2_percent": {"r²SCAN+rVV10": 6.2, "r²SCAN": 5.1, "PBEsol": 5.9, "LDA": 7.5, "HSE06": 5.3}, "C33_GPa": {"r²SCAN+rVV10": 282, "r²SCAN": 283, "PBEsol": 264, "LDA": 275, "HSE06": 284}, "C11_GPa": {"r²SCAN+rVV10": 301, "r²SCAN": 299, "PBEsol": 284, "LDA": 301, "HSE06": 306}, "C12_GPa": {"r²SCAN+rVV10": 133, "r²SCAN": 128, "PBEsol": 125, "LDA": 134, "HSE06": 130}, "C13_GPa": {"r²SCAN+rVV10": 102, "r²SCAN": 99, "PBEsol": 97, "LDA": 105, "HSE06": 100}, "C44_GPa": {"r²SCAN+rVV10": 82, "r²SCAN": 82, "PBEsol": 77, "LDA": 80, "HSE06": 85}, "sound_speed_along_c_km_per_s": {"r²SCAN+rVV10": 7.14, "r²SCAN": 7.13, "PBEsol": 6.9, "LDA": 7.01, "HSE06": 7.15}, "gap_eV": {"r²SCAN+rVV10": 1.98, "r²SCAN": 1.95, "PBEsol": 1.52, "LDA": 1.71, "HSE06": 2.81}, "lattice_constants_A": {"r²SCAN+rVV10": [3.241, 5.162], "r²SCAN": [3.249, 5.176], "PBEsol": [3.245, 5.168], "LDA": [3.216, 5.122], "HSE06": [3.249, 5.168]}, "what_explains_them_in_r²SCAN+rVV10": {"c_over_a": 1.593, "mean_u": 0.3878, "least_and_most_buckling_of_a_column_A": [0.07, 0.66], "volume_per_cation_site_A3": 23.48, "density_g_per_cm3": 5.906, "by_element": {"Ga": {"coordination": 4.0, "bond_A": 1.949, "bader_charge_e": 1.66, "born_charge_11_33_e": [2.69, 2.81], "shift_against_N_pm_per_MV_per_cm": 0.29, "shift_against_N_pm_per_percent_of_strain": 0.88}, "Zr": {"coordination": 4.0, "bond_A": 2.072, "bader_charge_e": 2.32, "born_charge_11_33_e": [3.89, 4.39], "shift_against_N_pm_per_MV_per_cm": 0.83, "shift_against_N_pm_per_percent_of_strain": 2.77}, "N": {"coordination": 3.8, "bond_A": 1.96, "bader_charge_e": -1.67, "born_charge_11_33_e": [-2.73, -2.89]}}, "largest_shear_stress_that_the_held_shape_leaves_GPa": 0.7, "vacancies'_and_guest_anions'_sites": [{"what": "cation vacancy", "bonded_sites": ["N", "N", "N", "N"], "nearest_dopant_A": 3.2, "nearest_vacancy_A": 4.5}, {"what": "cation vacancy", "bonded_sites": ["N", "N", "N", "N"], "nearest_dopant_A": 3.2, "nearest_vacancy_A": 4.5}], "effective_polar_frequency_11_33_per_cm": [539, 415], "ions'_part_of_the_permittivity_33": {"linear": 8.87, "between fields of ±1 MV/cm": 8.88}, "with_the_ions_clamped": {"e33_C_per_m2": -0.82, "C33_GPa": 414}, "ions'_part_of_e33_C_per_m2": {"linear": 2.38, "between strains of ±0.5%": 2.38}}}}, "changes": {"from": "GaN, stress-free", "the wurtzite phase's static permittivity along c": {"r²SCAN+rVV10": 4.18, "r²SCAN": 4.3, "PBEsol": 4.54, "LDA": 4.48, "HSE06": 4.34, "methods_agree_on_the_sign": "yes"}, "the wurtzite phase's e33, in C/m²": {"r²SCAN+rVV10": 0.77, "r²SCAN": 0.69, "PBEsol": 0.77, "LDA": 0.92, "HSE06": 0.66, "methods_agree_on_the_sign": "yes"}, "the wurtzite phase's d33 with its plane clamped, in pm/V": {"r²SCAN+rVV10": 3.58, "r²SCAN": 3.18, "PBEsol": 3.79, "LDA": 4.33, "HSE06": 3.13, "methods_agree_on_the_sign": "yes"}, "the wurtzite phase's thickness coupling kt², in %": {"r²SCAN+rVV10": 4.6, "r²SCAN": 3.7, "PBEsol": 4.4, "LDA": 5.8, "HSE06": 3.7, "methods_agree_on_the_sign": "yes"}, "the wurtzite phase's C33, in GPa": {"r²SCAN+rVV10": -122, "r²SCAN": -116, "PBEsol": -118, "LDA": -134, "HSE06": -117, "methods_agree_on_the_sign": "yes"}}, "r²SCAN+rVV10_structure_of_the_wurtzite_phase": {"cell_A": [[9.724, 0.0, 0.0], [0.0, 11.228, 0.0], [0.0, 0.0, 10.324]], "fractional_positions": {"Ga": "0.9986 0.0004 0.0016; 0.1663 0.2500 0.0014; 0.0024 0.1633 0.2523; 0.1597 0.4154 0.2454; 0.9946 0.9990 0.5023; 0.1635 0.2500 0.5038; 0.0000 0.1669 0.7529; 0.1668 0.4142 0.7552; 0.0022 0.5019 0.9997; 0.1650 0.7492 0.0010; 0.9995 0.6691 0.2534; 0.1597 0.9177 0.2459; 0.0031 0.5009 0.5059; 0.1549 0.7511 0.4975; 0.9960 0.6675 0.7525; 0.1604 0.9206 0.7561; 0.3319 0.0025 0.0054; 0.5014 0.2502 0.0083; 0.3361 0.1739 0.2472; 0.5109 0.2417 0.4968; 0.3306 0.1616 0.7570; 0.3374 0.4991 0.0195; 0.4928 0.7535 0.9942; 0.3216 0.6793 0.2550; 0.4966 0.9227 0.2481; 0.5058 0.9190 0.7547; 0.6671 0.0002 0.0028; 0.8337 0.2448 0.9990; 0.6624 0.1590 0.2500; 0.6711 0.9967 0.5009; 0.8368 0.2461 0.5061; 0.6714 0.1595 0.7542; 0.8425 0.4159 0.7579; 0.6623 0.4994 0.9967; 0.8352 0.7525 0.0020; 0.8351 0.9189 0.2525; 0.6846 0.5036 0.5123; 0.8303 0.7493 0.5036; 0.6734 0.6744 0.7574; 0.8353 0.9169 0.7522", "Zr": "0.3343 0.9974 0.4945; 0.5043 0.4095 0.7240; 0.3466 0.4951 0.4420; 0.3344 0.6701 0.7284; 0.8250 0.4121 0.2498; 0.6563 0.6709 0.2500", "N": "0.9976 0.0016 0.1897; 0.1637 0.2504 0.1901; 0.0014 0.1636 0.4425; 0.1543 0.4095 0.4370; 0.9987 0.0032 0.6916; 0.1665 0.2483 0.6936; 0.0014 0.1658 0.9408; 0.1696 0.4175 0.9458; 0.0001 0.5049 0.1885; 0.1581 0.7543 0.1890; 0.9955 0.6641 0.4423; 0.1521 0.9134 0.4349; 0.0048 0.5004 0.6955; 0.1517 0.7600 0.6884; 0.9986 0.6671 0.9407; 0.1655 0.9169 0.9439; 0.3249 0.0031 0.1958; 0.5035 0.2344 0.1891; 0.3335 0.1791 0.4393; 0.5240 0.4101 0.4972; 0.3317 0.9961 0.6977; 0.5008 0.2272 0.6908; 0.3316 0.1675 0.9435; 0.4961 0.4164 0.9382; 0.3225 0.5089 0.2120; 0.4789 0.7608 0.1842; 0.3182 0.6720 0.4472; 0.5084 0.9341 0.4311; 0.3233 0.4916 0.6752; 0.5100 0.7552 0.7135; 0.3289 0.6627 0.9402; 0.4985 0.9222 0.9442; 0.6693 0.9938 0.1895; 0.8337 0.2362 0.1877; 0.6766 0.1634 0.4406; 0.8409 0.4118 0.4516; 0.6715 0.9979 0.6908; 0.8338 0.2504 0.6950; 0.6678 0.1656 0.9408; 0.8356 0.4143 0.9473; 0.6679 0.5042 0.1813; 0.8406 0.7556 0.1901; 0.6844 0.6554 0.4397; 0.8344 0.9143 0.4416; 0.6864 0.5090 0.7033; 0.8364 0.7530 0.6928; 0.6668 0.6699 0.9492; 0.8338 0.9175 0.9407"}}, "run_times": ["one phase's search with PET-MAD, and its r²SCAN+rVV10 relaxations in our DFT code, 2 runs (94 atoms): 301 to 809 s each on 8 vCPUs (AMD EPYC).", "r²SCAN+rVV10 relaxations and responses to fields and strains, for 1 phase, in our DFT code (94 atoms): 149 s on one H200.", "the phases relaxed again in r²SCAN, in our DFT code, with steps from PET-MAD (94 atoms): 58 s on 8 vCPUs (AMD EPYC).", "r²SCAN relaxations and responses to fields and strains, for 1 phase, in our DFT code (94 atoms): 92 s on one H200.", "the phases relaxed again in PBEsol, in our DFT code, with steps from PET-MAD (94 atoms): 29 s on 8 vCPUs (AMD EPYC).", "PBEsol relaxations and responses to fields and strains, for 1 phase, in our DFT code (94 atoms): 72 s on one H200.", "the phases relaxed again in LDA, in our DFT code, with steps from PET-MAD (94 atoms): 69 s on 8 vCPUs (AMD EPYC).", "LDA relaxations and responses to fields and strains, for 1 phase, in our DFT code (94 atoms): 67 s on one H200.", "HSE06 relaxations and responses to fields and strains, for 1 phase, in our DFT code (94 atoms): 233 s on one H200."]}